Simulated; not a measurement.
{"fragment": "Al(EtCp)", "formula": "AlC7H9", "abbreviations": {"EtCp": "ethylcyclopentadienyl, C7H9"}, "face": "RuAl(100)", "about": "Part of a network of reactions for the thermal atomic layer deposition of RuAl on itself. The slab was cut from the crystal at rev-vdW-DF2's lattice (a = 2.993 Å), and is 8.8 Å thick, with its lowest 57% of atoms held and Al outermost. In rev-vdW-DF2 it had the lowest surface energy of 8 endings of 5 low-index faces that aren't polar, each in its smallest cell, at chemical potentials midway between those of the film's equilibria with its two neighbouring solids. In rev-vdW-DF2's tests of this slab with Cl, CO and an adatom, a finer k-mesh than the energies' moved an energy of adsorption by up to 0.02 eV (0.9%), a wider cell (where the site was the same) by 0.02 eV (0.9%), and more held layers by 0.02 eV (1.2%), where the percentages are of those energies' mean size.", "method": "Plane-wave PAW DFT. rev-vdW-DF2 made the structures and vibrations, from starts that learned potentials proposed, and r²SCAN+rVV10, optB88-vdW and RPBE are single points on those structures. optB88-vdW is close kin to rev-vdW-DF2, so their agreement shows little, and RPBE has no dispersion, so it binds large fragments too weakly. A star marks what is adsorbed. Each fragment is alone in its cell on a clean face, where a film that grows is crowded and rough. Energies are electronic, with no zero-point energy unless they say so. The slab is Al48Ru36, with its lowest 48 atoms held, in a cell of 1.07 nm² by 27.5 Å, with a dipole correction. Its k-mesh is 2×2 shifted for structures and 3×3 for energies, which are extrapolated from a Gaussian smearing of 0.2 eV. Each energy had a search for lower electronic states. rev-vdW-DF2's also tested for a magnet, and the other methods have spin only where it found one. Free molecules and solids were relaxed in rev-vdW-DF2 too, in cells and meshes of their own, and each method has one cutoff for them and the slab. Atoms count as bonded within 1.22 times the sum of their covalent radii plus 0.1 Å, and hollows of different stacking aren't told apart. Wavenumbers are with the slab held still, so by the reduced mass the stretch of a bond to one of its atoms is too low, by up to about half where that atom is much the lighter.", "search": "The learned potential PET-MAD relaxed 112 starts, which were made by docking it at random sites. It then tried 96 changes to the lowest. Another learned potential relaxed 144 more starts. DFT relaxed 7 of the proposed structures. Its state came from none of those searches' starts, but from a second search or a saddle's descent.", "known_errors": ["Against 9 binding energies of H, O and small molecules on Ru, Rh and Ir, derived from measurements, the mean absolute error was 0.33 eV (29% of the mean size) in rev-vdW-DF2, 0.49 (43%) in r²SCAN+rVV10, 0.33 (29%) in optB88-vdW and 0.29 (25%) in RPBE. In rev-vdW-DF2, all of them were too strong. RPBE's error is mostly that of NH₃ and two alkanes, which it binds too weakly or not at all. In rev-vdW-DF2, 7 differences between them of over 0.2 eV (0.61 on average) were 25% off, and 100% had the right sign. So rev-vdW-DF2 missed our pass mark (0.2 eV and 25%, with differences under 50% off and 85% right in sign). Trends between faces are barely tested. No measured case had a halogen, a precursor or a large ligand, or was on Mo or a compound.", "In all 26 whole reactions that were checked against tabulated enthalpies (of metal halides, carbonyls and RuO₄), all four methods put the way from the gaseous precursor to the film too far uphill, by a mean 1.6 to 1.9 eV a molecule (47% to 57% of the mean size). Their spread doesn't show this error, and how it's shared among the steps is unknown.", "A random 75 early fragments were searched again, about three times as hard and from another seed. In rev-vdW-DF2 that found a state over 0.1 eV lower (3% of a mean formation energy) in 6 of them, by at most 0.8 eV. The larger ones among them had had about 50 to 65 starts on PET-MAD, where later ones have 112."], "adsorption_energy_eV": {"reaction": "Al(EtCp)(g) → Al(EtCp)*", "rev-vdW-DF2": -0.99, "r²SCAN+rVV10": -1.29, "optB88-vdW": -1.03, "RPBE": -0.14, "range": "1.15 eV, 133% of their mean size (0.30 eV without RPBE)", "signs": "agree"}, "formation_energy_eV": {"reaction": "Al(solid) + 7 CH4(g) → Al(EtCp)* + 9.5 H2(g)", "rev-vdW-DF2": 6.86, "r²SCAN+rVV10": 7.75, "optB88-vdW": 6.69, "RPBE": 8.57, "range": "1.88 eV, 25% of their mean size (1.06 eV without RPBE)", "signs": "agree"}, "desorption": {"about": "Whole, by detailed balance with an ideal gas, assuming that every collision sticks with no barrier, on 15 sites a nm². It may react sooner. The adsorbate's atoms vibrate harmonically on a rigid slab, with imaginary modes and those under 50 cm⁻¹ raised to that, which understates the entropy of what is loosely bound.", "°C": [200, 300, 400], "rev-vdW-DF2_zero_point_change_on_adsorbing_eV": 0.03, "free_energy_of_adsorption_at_10_Pa_eV": {"rev-vdW-DF2": [0.39, 0.67, 0.94], "r²SCAN+rVV10": [0.09, 0.37, 0.64], "optB88-vdW": [0.35, 0.63, 0.9]}, "log10_rate_constant_per_s": {"rev-vdW-DF2": [8.0, 9.7, 10.8], "r²SCAN+rVV10": [4.8, 7.0, 8.6], "optB88-vdW": [7.6, 9.3, 10.5], "range": [3.2, 2.7, 2.2]}, "unbound_at_this_structure_or_too_weakly_bound_for_a_rate_in": ["RPBE"]}, "in_rev-vdW-DF2": {"bonded": "Al to 4 Al and 1 Ru", "bonds_to_the_slab_Å": {"Al1–Ru(s)": [2.34], "Al1–Al(s)": [2.87, 2.87, 2.87, 2.87]}, "own_bonds_Å": {"C2–C6": 1.53, "Al1–C9": 2.3, "C6–C9": 1.5, "Al1–C10": 2.27, "C9–C10": 1.43, "Al1–C12": 2.24, "C10–C12": 1.43, "Al1–C14": 2.23, "C12–C14": 1.42, "Al1–C16": 2.25, "C9–C16": 1.43, "C14–C16": 1.43}, "bader_charge_e": 0.83, "bader_charges_e": {"Al1": 1.68, "C2": 0.02, "C6": 0.06, "C9": -0.18, "C10": -0.23, "C12": -0.24, "C14": -0.24, "C16": -0.24}, "work_function_eV": {"clean": 3.36, "with_it": 2.78}, "d_band_centre_of_the_bonded_atoms_when_clean_eV": -1.24, "largest_move_of_a_slab_atom_Å": 0.67, "wavenumbers_cm-1": "19 33 43 68 99 135 150 193 209 242 247 319 414 475 582 588 617 759 772 786 832 843 863 905 974 1017 1034 1046 1052 1068 1190 1217 1252 1298 1340 1358 1363 1387 1419 1444 1448 1465 2888 2917 2936 2985 3010 3120 3130 3137 3147", "structure_Å": "Al1 0.00 0.00 1.74; C2 3.13 1.89 3.75; H3 3.72 2.82 3.76; H4 3.39 1.31 4.64; H5 3.44 1.32 2.86; C6 1.64 2.21 3.71; H7 1.42 2.85 2.83; H8 1.36 2.82 4.59; C9 0.74 1.01 3.68; C10 1.13 -0.37 3.67; H11 2.15 -0.74 3.67; C12 -0.05 -1.18 3.64; H13 -0.08 -2.26 3.62; C14 -1.18 -0.31 3.62; H15 -2.22 -0.61 3.57; C16 -0.69 1.04 3.62; H17 -1.30 1.94 3.58; Ru(s) 0.00 -0.01 -0.59; Al(s) -0.45 2.28 0.07; Al(s) 2.28 0.46 0.06; Al(s) -2.29 -0.47 0.07; Al(s) 0.45 -2.29 0.07"}, "run_times": ["a search for a fragment's poses with the learned potential PET-MAD (101 atoms): 624 s on 16 vCPUs (AMD EPYC).", "relaxations with a learned potential, and not DFT (101 atoms): 9 s on one shared H100.", "rev-vdW-DF2 relaxation of a slab, 8 runs (84 to 101 atoms): 28 to 510 s each on 16 vCPUs (AMD EPYC, Intel Xeon).", "rev-vdW-DF2 single point on a slab, with a search for lower electronic states, 3 runs (84 to 101 atoms): 16 to 248 s each on 16 vCPUs (AMD EPYC).", "r²SCAN+rVV10 single point on a slab, with a search for lower electronic states, 2 runs (84 to 101 atoms): 105 to 204 s each on 16 vCPUs (AMD EPYC).", "optB88-vdW single point on a slab, with a search for lower electronic states, 2 runs (84 to 101 atoms): 30 to 47 s each on 16 vCPUs (AMD EPYC).", "RPBE single point on a slab, with a search for lower electronic states, 2 runs (84 to 101 atoms): 25 to 32 s each on 16 vCPUs (AMD EPYC).", "rev-vdW-DF2 force constants of an adsorbate by finite differences in the DFT code, 3 runs (101 atoms): 490 to 757 s each on 16 vCPUs (AMD EPYC)."]}